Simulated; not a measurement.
{"formula": "Ta3Mo", "space_group": "Pmma", "property": "Bader charges", "method": {"name": "r²SCAN, with Bader's analysis of the density", "program": "our DFT code", "known_error": "In our tests on over 100 crystals, our DFT code's and VASP's mean charges of an element differed by 0.01 e in the median, and by about 0.3 e at most, in perchlorates, where our DFT code's match a calculation with all the electrons."}, "notes": ["Sites are numbered by element in the order of the structure's list, and are given only where an element's atoms differ by 0.05 e or more.", "A Bader charge is not an oxidation state: in a salt it's usually smaller, and in an alloy it also counts how the atoms share the space.", "Our own script averages the atoms' charges, and gives any maximum of the density on a bond between two like atoms of a non-metal or metalloid to those atoms.", "Electrons between the atoms, as in an electride, count as an atom's unless the density has a maximum there.", "The values leave out spin–orbit coupling."], "structure": {"cell": {"a": 4.629, "b": 3.248, "c": 9.232}, "sites": [["Ta", "2e", 0.25, 0, 0.1174], ["Ta", "2e", 0.25, 0, 0.6367], ["Ta", "2f", 0.25, 0.5, 0.3798], ["Mo", "2f", 0.25, 0.5, 0.8746]], "relaxed_in": "r²SCAN", "starting_structure": "a calculated one from the Alexandria database"}, "values": {"mean_charges_e": {"Ta": 0.21, "Mo": -0.62}, "charges_of_unlike_sites_e": {"Ta1": 0.45, "Ta2": 0.13, "Ta3": 0.05}, "mean_basin_volumes_Å3": {"Ta": 17.1, "Mo": 18.2}}, "ground_state": {"method": "r²SCAN", "program": "our DFT code", "energy_above_hull_meV_per_atom": 17, "magnetic_order": "none"}, "notes_on_the_results": {"notes": ["The remaining notes are on the crystal's structure and ground state.", "Another structure of this formula, one from Alexandria in space group Immm, lies 9 meV per atom below the crystal."]}, "run_times": {"this_property": ["Our DFT code, r²SCAN single point with Bader charges (8 atoms, 616 k-points): 46 s on 4 vCPUs (Intel Xeon)."]}}